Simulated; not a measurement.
{"formula": "CuGa2O4", "space_group": "Imma", "property": "a calculation that gave no result", "of": {"calculation": "magnetocrystalline anisotropy", "settings": {"functional": "r2SCAN", "self-consistent": false}}, "method": {"name": "magnetocrystalline anisotropy, for the crystal as relaxed in r²SCAN", "program": "dft"}, "notes": ["The remaining notes are on the crystal's structure and ground state.", "r²SCAN can choose the wrong magnetic order, or give one to a crystal that really has none."], "caution": "The crystal's structure or ground state is in some doubt; see the notes after the results.", "structure": {"cell": {"a": 5.673, "b": 5.782, "c": 8.718}, "sites": [["Cu", "4c", 0.25, 0.25, 0.25], ["Ga", "4a", 0, 0, 0], ["Ga", "4e", 0, 0.25, 0.6402], ["O", "8h", 0, 0.0148, 0.2329], ["O", "8i", 0.2354, 0.25, 0.9866]], "relaxed_in": "r²SCAN", "starting_structure": "a calculated one from the Materials Project"}, "ground_state": {"method": "r²SCAN", "program": "dft", "energy_above_hull_meV_per_atom": 35, "magnetic_order": "antiferromagnetic"}, "notes_on_the_results": {"notes": ["The anisotropy is not settled, since the spins' response to spin–orbit coupling comes out unstable. An unstable response may be the method's fault, or the calculated collinear order may be no minimum.", "The remaining notes are on the crystal's structure and ground state.", "Learned potentials relaxed some other structures of this formula and put them higher, and DFT didn't calculate them, so one may still be lower.", "Without a U, the gap in r²SCAN of a compound with moments on an open d shell can be several times too narrow."]}, "run_times": {"this_calculation": ["r²SCAN single point with force-theorem magnetic anisotropy, stopped by an error, 3 runs (28 atoms, 32 k-points, spin-polarised): 55 s to 2.0 min each on 16 vCPUs, summing to 4.0 min."]}}